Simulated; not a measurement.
{"formula": "Ga4TiO8", "space_group": "C2/m", "property": "quasiparticle band gap", "method": {"name": "G₀W₀ from r²SCAN with the DFT code's correction for the incomplete basis, without phonons or spin–orbit coupling, but for the values that name the coupling", "program": "The DFT code, with the basis correction from", "known_error": "In our tests on 28 compounds of Ti, V or Cr, G₀W₀ from r²SCAN with the basis correction and the self-energy's diagonal alone missed 9 measured band gaps by 0.3 eV on average (by 6% in the median) and by 0.9 at worst, and was too wide in 7 and too narrow in 2. It lay from 0.27 eV below to 2.61 eV above the 19 measured optical gaps, which excitons can lower, and differed from them by 32% in the median. Spin–orbit coupling was included in 24 of those tests."}, "notes": ["For the gap with spin–orbit coupling, each band edge is moved as the coupling moves it in r²SCAN.", "Excitons absorb light below this gap: by some tens of meV in a covalent semiconductor, by up to several tenths of an eV in an oxide, and by 1 to 4 eV where molecular ions or separate groups, such as NO₂⁻ or VO₄³⁻, hold them.", "Coordinates of k are in the reciprocal axes of the conventional cell."], "caution": "Some of these results are doubtful; see the notes after them.", "structure": {"cell": {"a": 12.234, "b": 3.023, "c": 9.495, "beta": 124.29}, "sites": [["Ga", "4i", 0.2402, 0, 0.6362], ["Ga", "4i", 0.4642, 0, 0.2877], ["Ti", "2a", 0, 0, 0], ["O", "4i", 0.1076, 0, 0.6891], ["O", "4i", 0.1657, 0, 0.2202], ["O", "4i", 0.3547, 0, 0.5406], ["O", "4i", 0.4428, 0, 0.0794]], "relaxed_in": "r²SCAN", "starting_structure": "a calculated one from the Materials Project"}, "values": {"band_gap_eV": 4.67, "gap_type": "direct, or nearly so", "valence_top_at": "Γ", "conduction_bottom_at": "Γ", "least_direct_gap_eV": 4.67, "numerical_error_eV": 0.25, "quasiparticle_weight_at_valence_top": 0.75, "quasiparticle_weight_at_conduction_bottom": 0.75, "gap_between_the_same_states_in_r²SCAN_eV": 3.01, "gap_between_the_same_states_with_bare_exchange_eV": 15.7, "band_gap_with_spin_orbit_eV": 4.67, "least_direct_gap_with_spin_orbit_eV": 4.67}, "ground_state": {"method": "r²SCAN", "program": "dft", "energy_above_hull_meV_per_atom": 5, "band_gap_eV": 2.99, "magnetic_order": "none"}, "notes_on_the_results": {"notes": ["Other k-points, in another valley or along a flat band, lie so near an edge in energy that whether the gap is direct is too close to tell. Taken at face value, the valence band is about as high at a point near k = (0.48, 0.02, −0.2) as at Γ.", "On 54 k-points, with the screening and the empty bands cut off at 100 eV, G₀W₀'s gap is an unconverged 4.71 eV between the final edge states. Extrapolating the mesh, from 24 and 54 points, changes that by −0.01 eV. The DFT code's own correction for the incomplete basis, taken from two further runs on that finer mesh, one without it and one with it and with the program's own choice of bands and screening cutoff, changes it by −0.03 eV. The numerical error is about ±0.25 eV, mostly from the basis. The basis's share of that error isn't measured for this crystal, but is taken as 40% of the correction, and at least 0.25 eV.", "The compact d levels of Ti converge very slowly with the basis in GW, so where they form a band edge, the gap rests on the DFT code's correction for that basis, and may be off by a few tenths of an eV. Its accuracy isn't established for Ti, where the error may be larger.", "Spin–orbit coupling changes r²SCAN's gap by under 0.02 eV.", "As is usual, this G₀W₀ takes only the self-energy's diagonal, and linearises the quasiparticle equation. The weights Z are from the runs without the basis correction.", "The DFT code gives the quasiparticle levels and their correction for the basis, and our own scripts extrapolate them in k-points and interpolate them onto a denser mesh of k-points."]}, "run_times": {"this_property": ["G₀W₀@r²SCAN quasiparticle energies with their ground state (13 atoms, 24 k-points, 385 bands, 100 eV screening cutoff): 28 s on 4 vCPUs (AMD EPYC).", "G₀W₀@r²SCAN quasiparticle energies with their ground state (13 atoms, 54 k-points, 385 bands, 100 eV screening cutoff): 19 s on 16 vCPUs (AMD EPYC).", "r²SCAN single point with band energies, 2 runs (13 atoms, 81 k-points): 8 s (bands at 1 k-point) and 10 s (bands at 22 k-points) on 4 vCPUs (AMD EPYC).", "G₀W₀@r²SCAN quasiparticle energies without the basis correction, with their ground state (13 atoms, 54 k-points, 385 bands, 100 eV screening cutoff): 50 s on 4 vCPUs (Intel Xeon).", "G₀W₀@r²SCAN quasiparticle energies with the basis correction, with their ground state (13 atoms, 54 k-points, 273 bands, 100 eV screening cutoff): 60 s on 4 vCPUs (Intel Xeon).", "r²SCAN+SOC single point with band energies (13 atoms, 81 k-points, with a search for the band edges over many further k-points): 11 s on 16 vCPUs (AMD EPYC).", "Together these used 18 vCPU-minutes."]}}